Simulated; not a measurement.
{"formula": "Ta3MnRu4", "space_group": "Pmmm", "property": "surface energy and work function", "of": {"face": "(0 0 1)", "terminations": ["MnRu, with Ta at 2.08 Å beneath it as cut", "Ta, with Ru at 0.14 Å beneath it as cut"]}, "method": {"name": "r²SCAN on a slab", "program": "dft", "known_error": "In our r²SCAN tests on four faces of Fe and Ni, work functions were 0.25 to 1.0 eV too low, and Fe's mean surface energy matched measurement; other magnets' are untested."}, "notes": ["The slab was started in the crystal's magnetic order, and no other was tried at the face.", "The surface stress is rough: in our test on one face of a metal, it went from 0.8 to 1.9 N/m with the mesh and the thickness.", "The moments are sizes, for each element's outermost atoms, however deep those lie. Each is within a sphere whose radius is about 0.4 of its atom's shortest bond, so a change in that bond at the face changes the value by that alone.", "The cut breaks 14.3 Mn–Ru (2.74 Å), 14.3 Ru–Ru (3.12 Å), 14.3 Ta–Mn (3.03 Å) and 14.3 Ta–Ru (2.63 Å) bonds per nm², for the two new faces together.", "The slab's two sides differ, so its energy and stress are their means, and any pair of numbers is in the order of the terminations.", "The slab is bare and stoichiometric. A learned potential (PET-OMat) chose its cut and starting positions, from which r²SCAN relaxed it, with its middle held. A reconstruction may have been missed, and no other thickness was tried.", "The values leave out spin–orbit coupling.", "The remaining notes are on the crystal's structure and ground state.", "r²SCAN can give a metal moments that are too large, or that the real one lacks, and can choose the wrong order."], "values": {"mean_surface_energy_J_per_m2": 2.34, "work_function_eV": [4.31, 4.49], "mean_tensile_surface_stress_averaged_over_directions_N_per_m": 3.3, "outer_atoms_move_out_from_slab_middle_A": [{"Ru": -0.16, "Mn": 0.12}, {"Ta": 0.04}], "moment_within_spheres_of_topmost_atoms_μB": [{"Ru": 0.03, "Mn": 4.19}, {"Ru": 0.01, "Mn": 3.94}], "their_moment_within_spheres_in_the_crystal_μB": [{"Ru": 0.41, "Mn": 3.95}, {"Ru": 0.31, "Mn": 3.95}]}, "structure": {"cell": {"a": 3.196, "b": 4.386, "c": 8.735}, "sites": [["Ta", "1a", 0, 0, 0], ["Ta", "2r", 0, 0.5, 0.2614], ["Mn", "1c", 0, 0, 0.5], ["Ru", "1f", 0.5, 0.5, 0], ["Ru", "1h", 0.5, 0.5, 0.5], ["Ru", "2s", 0.5, 0, 0.2455]], "relaxed_in": "r²SCAN", "starting_structure": "a calculated one from the Alexandria database", "slab": {"atoms": 16, "thickness_A": 17.5, "surface_cell": {"a": 3.2, "b": 4.39, "gamma": 90.0}}}, "ground_state": {"method": "r²SCAN", "program": "dft", "energy_above_hull_meV_per_atom": 5, "magnetic_order": "ferrimagnetic", "kind_of_order_is_decided_in_this_method": false}, "run_times": {"this_property": ["The learned potential PET-OMat, first guess at the structure, which DFT may not use (16 atoms): 9 s on 4 vCPUs (Intel Xeon).", "The learned potential PET-OMat, screening and relaxations of candidate slabs, 3 runs (at most 96 atoms): from 27 s (1 face) to 92 s (12 faces) on 16 vCPUs, summing to 2.8 min.", "r²SCAN relaxation in a fixed cell, 4 runs (spin-polarised, cell with vacuum): from 2.5 min (48 atoms, 36 k-points, 5 steps) to 15 min (48 atoms, 24 k-points, 7 steps) on 16 vCPUs, summing to 27 min.", "r²SCAN single point, 7 runs (spin-polarised): from 59 s (16 atoms, 221 k-points, cell with vacuum) to 13 min (48 atoms, 51 k-points, cell with vacuum) on 16 vCPUs, summing to 30 min.", "Together these used 16 vCPU-hours.", "These runs were for 4 cuts of its faces together."]}}